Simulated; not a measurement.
{"step": "Mo((CH3)3CN)2(N(CH3)2)2* + O* → Mo(CH3C(CH2)(CH3)N)((CH3)3CN)(N(CH3)2)2* + OH*", "face": "Mo(111)", "about": "Part of a network of reactions for the thermal atomic layer deposition of Mo on itself. The slab was cut from the crystal at rev-vdW-DF2's lattice (a = 3.149 Å), and is 9.7 Å thick, with its lowest 50% of atoms held. In rev-vdW-DF2 its surface energy is 8% above that of the lowest face that was tried, (110). In rev-vdW-DF2's tests of this slab with Cl, CO and an adatom, a finer k-mesh than the energies' moved an energy of adsorption by up to 0.03 eV (1.5%), a wider cell (where the site was the same) by 0.010 eV (0.6%), and more held layers by 0.06 eV (3.7%), where the percentages are of those energies' mean size.", "method": "Plane-wave PAW DFT in our DFT code. rev-vdW-DF2 made the structures and vibrations, from starts that learned potentials proposed, and r²SCAN+rVV10, optB88-vdW and RPBE are single points on those structures. optB88-vdW is close kin to rev-vdW-DF2, so their agreement shows little, and RPBE has no dispersion, so it binds large fragments too weakly. A star marks what is adsorbed. Each fragment is alone in its cell on a clean face, where a film that grows is crowded and rough. Energies are electronic, with no zero-point energy unless they say so. The slab is Mo108, with its lowest 54 atoms held, in a cell of 1.55 nm² by 27.5 Å, with a dipole correction. Its k-mesh is 2×2 shifted for structures and 2×2 shifted for energies, which are extrapolated from a Gaussian smearing of 0.2 eV. Each energy had a search for lower electronic states. rev-vdW-DF2's also tested for a magnet, and the other methods have spin only where it found one. Wavenumbers are with the slab held still, so by the reduced mass the stretch of a bond to one of its atoms is too low, by up to about half where that atom is much the lighter. Reactants and products are each at their lowest found, and apart, from runs that aren't among those timed here. For a metal complex that any cycle doses, a whole silane, H2, O2, O3 and N2O, that is only among the forms in which it lands from the gas. Atoms count as bonded within 1.22 times the sum of their covalent radii plus 0.1 Å, and hollows of different stacking aren't told apart.", "search": "The learned potential PET-MAD began 18 scans and 40 guesses with the bonds half made, and refined the lowest, which it also tried at 24 other places. Another learned potential climbed from 32 copies of the lowest tops. DFT tried 2 of the lowest paths, and a lower one may exist. Moves between sites and conformers are taken to be faster than the step. One calculator jumped between all these structures, which is the likely cause of any warning on its trajectory's energy.", "known_errors": ["Against 15 barriers of small molecules on Ru, Rh, Ir and NiAl, derived from measurements (three are those of functionals that match molecular beams, one of them RPBE), the mean absolute error was 0.41 eV (46% of the mean size) in rev-vdW-DF2, 0.50 (55%) in r²SCAN+rVV10, 0.35 (39%) in optB88-vdW and 0.16 (18%) in RPBE. On average rev-vdW-DF2 put the 7 from the gas 0.56 eV (77%) too low, the 5 splittings on the surface 0.29 eV (31%) too low and the 3 recombinations 0.28 eV (22%) too high. In rev-vdW-DF2, 29 differences between them of over 0.2 eV (0.87 on average) were 58% off, and 86% had the right sign. So rev-vdW-DF2 missed our pass mark (0.2 eV and 25%, with differences under 50% off and 85% right in sign). RPBE met it. Trends between faces are barely tested. No measured case had a halogen, a precursor or a large ligand, or was on Mo or a silicide.", "In all 26 whole reactions that were checked against tabulated enthalpies (of metal halides, carbonyls and RuO₄), all four methods put the way from the gaseous precursor to the film too far uphill, by a mean 1.6 to 1.9 eV a molecule (47% to 57% of the mean size). Their spread doesn't show this error, and how it's shared among the steps is unknown.", "A random 162 steps were searched again on PET-MAD alone, about three times as hard and from another seed. In rev-vdW-DF2 its top was over 0.1 eV lower (about 14% of a typical barrier) in 24, and that much higher in 11. Only 10 of the lower ones were converged saddles that lead to the products, and those were at most 0.5 eV lower.", "As a test of the program alone, VASP made r²SCAN+rVV10 single points on the same structures for 1099 steps of smaller fragments without spin. Its barriers differed from our DFT code's by a mean 0.004 eV (0.6% of their mean size), and by at most 0.03."], "outcome": "The top is a saddle that was converged on DFT's forces, with a negative curvature along its mode. DFT relaxations from its two sides gave the structures before and after it. Those could stop at 0.05 eV/Å, so either may be a shelf and no true minimum.", "top_above_the_reactants_eV": {"rev-vdW-DF2": 0.84, "r²SCAN+rVV10": 0.85, "optB88-vdW": 0.87, "RPBE": 0.78, "range": "0.09 eV, 11% of their mean size (0.03 eV without RPBE)"}, "reaction_energy_eV": {"rev-vdW-DF2": 0.35, "r²SCAN+rVV10": 0.31, "optB88-vdW": 0.33, "RPBE": 0.14, "range": "0.21 eV, 74% of their mean size (0.04 eV without RPBE)", "signs": "agree"}, "rates": {"about": "By transition-state theory, at kT/h over the highest in free energy of the top and the two sides, with no tunnelling, diffusion or count of equivalent paths. Where two fragments meet, a constant is per site, and is to be multiplied by both coverages. The adsorbate's atoms vibrate harmonically on a rigid slab, with imaginary modes and those under 50 cm⁻¹ raised to that, which understates the entropy of what is loosely bound.", "°C": [200, 300, 400], "forward": {"rev-vdW-DF2_zero_point_change_to_the_top_eV": -0.17, "rev-vdW-DF2_prefactor_over_the_top_at_300_°C_per_s": "4.0e+12", "log10_rate_constant_per_s": {"rev-vdW-DF2": [5.5, 6.8, 7.7], "r²SCAN+rVV10": [5.4, 6.7, 7.6], "optB88-vdW": [5.1, 6.4, 7.4], "RPBE": [6.0, 7.2, 8.1], "range": [0.9, 0.8, 0.7], "range_without_RPBE": [0.4, 0.4, 0.3]}}, "backward": {"rev-vdW-DF2_zero_point_change_to_the_top_eV": -0.13, "rev-vdW-DF2_prefactor_over_the_top_at_300_°C_per_s": "1.5e+12", "log10_rate_constant_per_s": {"rev-vdW-DF2": [8.4, 9.1, 9.5], "r²SCAN+rVV10": [7.9, 8.6, 9.2], "optB88-vdW": [7.8, 8.6, 9.1], "RPBE": [6.7, 7.7, 8.3], "range": [1.7, 1.4, 1.2], "range_without_RPBE": [0.6, 0.5, 0.4]}}}, "in_rev-vdW-DF2": {"apart": {"Mo((CH3)3CN)2(N(CH3)2)2*": "Mo to 7 Mo; N to 2 Mo (×2); C to 1 Mo (×2); H to 1 Mo (×2); N to 1 Mo (×2)", "O*": "O to 4 Mo", "Mo(CH3C(CH2)(CH3)N)((CH3)3CN)(N(CH3)2)2*": "Mo to 7 Mo; C to 1 Mo (×3); N to 2 Mo (×2); N to 1 Mo (×2); H to 1 Mo", "OH*": "O to 2 Mo"}, "along_the_path": {"before": {"eV_against_the_top_on_the_structures_mesh": -0.71, "parting_C7–H10_Å": 1.12, "forming_H10–O48_Å": 2.19, "bonded": "Mo to 7 Mo; C to 1 Mo (×2); N to 2 Mo (×2); H to 1 Mo; N to 1 Mo (×2); O to 2 Mo"}, "top": {"eV_against_the_top_on_the_structures_mesh": 0.0, "parting_C7–H10_Å": 1.45, "forming_H10–O48_Å": 1.24, "bonded": "Mo to 7 Mo; C to 1 Mo (×2); H to 1 Mo (×2); N to 2 Mo (×2); N to 1 Mo (×2); O to 2 Mo"}, "after": {"eV_against_the_top_on_the_structures_mesh": -0.47, "parting_C7–H10_Å": 2.53, "forming_H10–O48_Å": 0.98, "bonded": "Mo to 7 Mo; C to 1 Mo (×2); N to 2 Mo (×2); H to 1 Mo; N to 1 Mo (×2); O to 2 Mo"}}, "at_the_top": {"bonds_to_the_slab_Å": {"Mo1–Mo(s)": [2.66, 2.75, 2.86, 3.03, 3.03, 3.22, 3.4], "C7–Mo(s)": [2.33], "H8–Mo(s)": [2.14], "N15–Mo(s)": [2.11, 2.11], "N29–Mo(s)": [2.1, 2.15], "C30–Mo(s)": [2.4], "H32–Mo(s)": [1.95], "N34–Mo(s)": [2.21], "N43–Mo(s)": [2.13], "O48–Mo(s)": [2.02, 2.1]}, "own_bonds_Å": {"C2–C6": 1.54, "C6–C7": 1.55, "C6–C11": 1.55, "Mo1–N15": 2.14, "C6–N15": 1.52, "C16–C20": 1.56, "C20–C21": 1.54, "C20–C25": 1.54, "Mo1–N29": 2.19, "C20–N29": 1.51, "C30–H32": 1.18, "Mo1–N34": 2.17, "C30–N34": 1.46, "N34–C35": 1.48, "Mo1–N43": 2.44, "C39–N43": 1.48, "N43–C44": 1.48, "H10–O48": 1.24}, "bader_charge_e": -2.99, "bader_charges_e": {"Mo1": 1.05, "C2": -0.01, "C6": 0.33, "C7": -0.36, "C11": 0.02, "N15": -1.16, "C16": -0.07, "C20": 0.33, "C21": 0.02, "C25": -0.01, "N29": -1.19, "C30": 0.22, "N34": -1.09, "C35": 0.32, "C39": 0.27, "N43": -1.09, "C44": 0.27, "O48": -1.12}, "work_function_eV": {"clean": 4.27, "with_it": 3.21}, "d_band_centre_of_the_bonded_atoms_when_clean_eV": -0.16, "largest_move_of_a_slab_atom_Å": 0.24, "wavenumbers_cm-1": "1381i 57 76 88 93 110 120 127 134 144 151 163 168 178 183 187 195 207 211 215 217 225 231 246 252 266 274 281 284 298 309 316 320 328 340 352 379 390 402 413 422 426 455 478 481 512 520 522 532 553 555 577 657 751 772 842 843 871 880 886 889 894 917 942 965 972 986 989 990 995 1045 1051 1078 1089 1092 1093 1105 1110 1122 1159 1166 1168 1178 1180 1194 1234 1280 1294 1299 1329 1335 1350 1357 1363 1379 1393 1395 1399 1402 1408 1415 1418 1421 1424 1431 1432 1434 1438 1443 1445 1454 1462 1468 1475 1594 2029 2628 2691 2808 2817 2860 2865 2890 2905 2908 2911 2911 2922 2947 2949 2950 2957 2965 2969 2987 3009 3025 3031 3037 3046 3050 3060 3079 3101", "structure_Å": "Mo1 0.00 0.00 1.29; C2 -1.21 -3.68 2.79; H3 -1.80 -4.40 3.39; H4 -0.96 -4.19 1.84; H5 -0.28 -3.47 3.34; C6 -2.01 -2.40 2.54; C7 -3.46 -2.82 2.21; H8 -4.10 -1.89 2.14; H9 -3.90 -3.31 3.10; H10 -3.46 -4.10 1.53; C11 -1.99 -1.62 3.88; H12 -2.10 -2.34 4.71; H13 -1.05 -1.08 4.02; H14 -2.82 -0.91 3.98; N15 -1.39 -1.63 1.39; C16 3.91 -1.55 2.56; H17 4.57 -2.42 2.66; H18 4.19 -0.87 3.39; H19 4.15 -0.97 1.63; C20 2.41 -1.97 2.58; C21 1.75 -1.52 3.90; H22 2.40 -1.77 4.75; H23 0.79 -2.02 4.05; H24 1.57 -0.43 3.91; C25 2.40 -3.51 2.56; H26 2.85 -3.90 3.49; H27 2.99 -3.89 1.71; H28 1.39 -3.92 2.45; N29 1.66 -1.42 1.39; C30 -3.04 0.80 2.23; H31 -3.30 -0.25 2.15; H32 -3.64 1.28 1.33; H33 -3.57 1.28 3.07; N34 -1.61 1.08 2.26; C35 -1.29 1.79 3.52; H36 -1.61 2.85 3.49; H37 -1.82 1.30 4.35; H38 -0.23 1.74 3.73; C39 2.66 1.60 2.87; H40 3.31 2.49 2.86; H41 3.24 0.74 2.52; H42 2.37 1.41 3.92; N43 1.48 1.81 2.01; C44 1.01 3.18 2.30; H45 0.03 3.36 1.82; H46 0.87 3.34 3.39; H47 1.75 3.92 1.96; O48 -3.44 -5.30 1.22; Mo(s) 0.12 0.13 -1.45; Mo(s) -2.10 -1.19 -0.54; Mo(s) 2.37 -1.14 -0.57; Mo(s) 0.15 2.72 -0.74; Mo(s) 0.17 -2.43 0.22; Mo(s) -2.10 1.59 0.17; Mo(s) 2.36 1.48 0.09; Mo(s) -4.38 -2.46 0.10; Mo(s) -4.31 -5.01 -0.67; Mo(s) -2.10 -6.25 0.05"}}, "notes": ["Whatever has over nine atoms other than H is in a wider cell than the rest. Each energy is taken against its own cell's clean slab."], "run_times": ["a search for a fragment's poses with the learned potential PET-MAD (155 atoms): 8,949 s on 16 vCPUs (Intel Xeon).", "a search for a step's saddles with the learned potential PET-MAD (156 atoms): 2,455 s on 16 vCPUs (AMD EPYC).", "rev-vdW-DF2 search for a saddle and its ends in our DFT code, with the learned potential PET-MAD choosing the steps (156 atoms): 1,875 s on 16 vCPUs (Intel Xeon).", "rev-vdW-DF2 relaxation of a slab in our DFT code (108 atoms): 110 s on 16 vCPUs (AMD EPYC).", "rev-vdW-DF2 single point on a slab in our DFT code, with a search for lower electronic states, 3 runs (108 to 156 atoms): 54 to 1,362 s each on 16 vCPUs (AMD EPYC, Intel Xeon).", "r²SCAN+rVV10 single point on a slab in our DFT code, with a search for lower electronic states, 2 runs (108 to 156 atoms): 330 to 520 s each on 16 vCPUs (AMD EPYC, Intel Xeon).", "optB88-vdW single point on a slab in our DFT code, with a search for lower electronic states, 2 runs (108 to 156 atoms): 64 to 260 s each on 16 vCPUs (AMD EPYC, Intel Xeon).", "RPBE single point on a slab in our DFT code, with a search for lower electronic states, 2 runs (108 to 156 atoms): 70 to 88 s each on 16 vCPUs (AMD EPYC, Intel Xeon).", "searches for saddles and their ends with a learned potential, and not DFT (156 atoms): 27 s on one shared H100.", "rev-vdW-DF2 force constants of an adsorbate by finite differences in our DFT code, 8 runs (156 atoms): 1,303 to 4,447 s each on 16 vCPUs (AMD EPYC, Intel Xeon)."]}